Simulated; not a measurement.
{"formula": "Li3Ni2PtO6", "space_group": "C2/m", "property": "Bader charges", "method": {"name": "r²SCAN+U (U = 2.4 eV on Ni), with Bader's analysis of the density", "program": "our DFT code", "known_error": "In our tests on over 100 crystals, our DFT code's and VASP's mean charges of an element differed by 0.01 e in the median, and by about 0.3 e at most, in perchlorates, where our DFT code's match a calculation with all the electrons."}, "notes": ["A Bader charge is not an oxidation state: in a salt it's usually smaller, and in an alloy it also counts how the atoms share the space.", "Our own script averages the atoms' charges, and gives any maximum of the density on a bond between two like atoms of a non-metal or metalloid to those atoms.", "Electrons between the atoms, as in an electride, count as an atom's unless the density has a maximum there.", "The values leave out spin–orbit coupling.", "The remaining notes are on the crystal's structure and ground state.", "r²SCAN+U can choose the wrong magnetic order, or give one to a crystal that really has none."], "caution": "The crystal's structure or ground state is in some doubt; see the notes after the results.", "values": {"mean_charges_e": {"Li": 0.91, "Ni": 1.32, "Pt": 1.64, "O": -1.17}, "mean_basin_volumes_Å3": {"Li": 3.0, "Ni": 8.3, "Pt": 11.7, "O": 11.9}}, "structure": {"cell": {"a": 5.151, "b": 8.906, "c": 5.046, "beta": 110.12}, "sites": [["Li", "2a", 0, 0, 0], ["Li", "4g", 0, 0.3301, 0], ["Ni", "4h", 0, 0.167, 0.5], ["Pt", "2d", 0, 0.5, 0.5], ["O", "4i", 0.2509, 0, 0.729], ["O", "8j", 0.2404, 0.3367, 0.7328]], "relaxed_in": "r²SCAN+U (U = 2.4 eV on Ni)", "starting_structure": "a calculated one from the Alexandria database"}, "ground_state": {"method": "r²SCAN+U", "program": "our DFT code", "energy_above_hull_meV_per_atom": 4, "magnetic_order": "ferromagnetic"}, "notes_on_the_results": {"notes": ["The remaining notes are on the crystal's structure and ground state.", "The ground state's Fermi level lies about 0.3 eV below a gap of about 2.4 eV, with 1 hole between them for every 12 atoms.", "The crystal comes out as a metal with its U, which suits insulators: a U favours moments, and an order of charges or orbitals that would open a gap can be missed."]}, "run_times": {"this_property": ["Our DFT code, r²SCAN+U single point with Bader charges (12 atoms, 10×10×10 k-mesh, spin-polarised): 78 s on 16 vCPUs (Intel Xeon)."]}}